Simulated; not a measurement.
{"series": "Core levels of the products of the adsorption of the halogens on bare CoSi₂(111), ending in a Si–Co–Si trilayer", "what_changes": "the halogen", "about": "These values are gathered from the members' own records, and the series may have further members that aren't given here. A pair of members is compared in the methods that have both. The methods disagree on it if two put it in opposite orders, each by more than any stated margin, and it's otherwise too close to tell if one is within that margin. Signs are counted likewise. A percentage is null where the mean size is within the margin. Agreement between methods doesn't show that they're right.", "quantities": [{"quantity": "shift of the named atom's line from the free molecule's, in eV", "methods_and_checks": ["Plane-wave PAW DFT in VASP 6.6.1, as the difference of total energies with and without a core hole, corrected on a surface for the hole's periodic images. Each functional takes the same structure, which r²SCAN+rVV10 in our DFT code relaxed, mostly from a learned potential's proposal. Each element's binding energies are tied to one measured line, so the functionals' agreement on their size shows little, and it's their changes between members that test them. The runs have a frozen core, and on our test molecules r²SCAN's 2p shifts of Al, Si, P and S were on average 6 to 7% larger than all-electron PySCF's, by up to 0.6 eV, and some metals' were off by as large a share or more. A small shift whose initial- and final-state parts nearly cancel can be off by a larger one. A member with unlike atoms of an element gives the sort that its note names. Unless the quantity names an element, that atom can be of another element from one member to the next, as the one that binds comes first. Outside metals each face has its own zero, its vacuum level, so a change of binding energy between faces includes that of their potentials, and spectra wouldn't show it as it stands. Members can differ in their site and coverage, and their own records have the known errors."], "members": [{"member": "F2", "note": "1s of F, bonded to Si of the surface; counted from free F2's F bonded to F; its sort is unchecked against measurements", "r²SCAN": -6.67, "RPBE": -6.85, "PBEsol": -6.8}, {"member": "Cl2", "note": "2p3/2 of Cl, bonded to Si and Co of the surface; counted from free Cl2's Cl bonded to Cl; its sort is unchecked against measurements", "r²SCAN": -3.9, "RPBE": -4.02, "PBEsol": -3.9}, {"member": "Br2", "note": "3d5/2 of Br, bonded to Si and Co of the surface; counted from free Br2's Br bonded to Br; its sort is unchecked against measurements", "r²SCAN": -3.24, "RPBE": -3.32, "PBEsol": -3.24}], "agreement": {"margin": 0.1, "all methods": {"on_each_member's_sign": {"agree": 3, "disagree": 0}, "on_each_pair's_order": {"agree": 3, "disagree": 0}}, "RPBE against r²SCAN": {"on_each_member's_sign": {"agree": 3, "disagree": 0}, "on_each_pair's_order": {"agree": 3, "disagree": 0}, "mean_difference": -0.127, "mean_absolute_difference_as_percent_of_the_mean_size": 2.8, "mean_absolute_difference_in_changes_between_members_as_percent_of_their_mean_size": 2.9}, "PBEsol against r²SCAN": {"on_each_member's_sign": {"agree": 3, "disagree": 0}, "on_each_pair's_order": {"agree": 3, "disagree": 0}, "mean_difference": -0.0433, "mean_absolute_difference_as_percent_of_the_mean_size": 0.9, "mean_absolute_difference_in_changes_between_members_as_percent_of_their_mean_size": 3.8}}}, {"quantity": "shift from the substrate's own line, of a surface atom that the species has changed, in eV", "methods_and_checks": ["Plane-wave PAW DFT in VASP 6.6.1, as the difference of total energies with and without a core hole, corrected on a surface for the hole's periodic images. Each functional takes the same structure, which r²SCAN+rVV10 in our DFT code relaxed, mostly from a learned potential's proposal. Each element's binding energies are tied to one measured line, so the functionals' agreement on their size shows little, and it's their changes between members that test them. The runs have a frozen core, and on our test molecules r²SCAN's 2p shifts of Al, Si, P and S were on average 6 to 7% larger than all-electron PySCF's, by up to 0.6 eV, and some metals' were off by as large a share or more. A small shift whose initial- and final-state parts nearly cancel can be off by a larger one. A member with unlike atoms of an element gives the sort that its note names. Unless the quantity names an element, that atom can be of another element from one member to the next, as the one that binds comes first. Outside metals each face has its own zero, its vacuum level, so a change of binding energy between faces includes that of their potentials, and spectra wouldn't show it as it stands. Members can differ in their site and coverage, and their own records have the known errors."], "members": [{"member": "F2", "note": "2p3/2 of surface Si bonded to 2 Co and 3 Si, and to F of the species; its sort is unchecked against measurements", "r²SCAN": 0.43, "RPBE": 0.38, "PBEsol": 0.38}, {"member": "Cl2", "note": "2p3/2 of surface Co bonded to 7 Si, and to Cl of the species; its sort is unchecked against measurements", "r²SCAN": -0.31, "RPBE": -0.32, "PBEsol": -0.29}, {"member": "Br2", "note": "2p3/2 of surface Co bonded to 7 Si, and to Br of the species; its sort is unchecked against measurements", "r²SCAN": -0.31, "RPBE": -0.31, "PBEsol": -0.29}], "agreement": {"margin": 0.1, "all methods": {"on_each_member's_sign": {"agree": 3, "disagree": 0}, "on_each_pair's_order": {"agree": 2, "disagree": 0, "too_close_to_tell": 1}}, "RPBE against r²SCAN": {"on_each_member's_sign": {"agree": 3, "disagree": 0}, "on_each_pair's_order": {"agree": 2, "disagree": 0, "too_close_to_tell": 1}, "mean_difference": -0.02, "mean_absolute_difference_as_percent_of_the_mean_size": 5.7, "mean_absolute_difference_in_changes_between_members_as_percent_of_their_mean_size": 6.8}, "PBEsol against r²SCAN": {"on_each_member's_sign": {"agree": 3, "disagree": 0}, "on_each_pair's_order": {"agree": 2, "disagree": 0, "too_close_to_tell": 1}, "mean_difference": -0.00333, "mean_absolute_difference_as_percent_of_the_mean_size": 8.6, "mean_absolute_difference_in_changes_between_members_as_percent_of_their_mean_size": 9.5}}}]}